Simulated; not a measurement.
{"formula": "Ta6Cr5Mn", "space_group": "Immm", "property": "electric field gradients and quadrupole couplings", "method": {"name": "r²SCAN", "program": "dft", "known_error": "In our tests on 74 crystals, none a known magnet or with a U, 83 quadrupole couplings lay typically 10% from the measured ones, but small ones can be far off, and in four salts with nearly degenerate d orbitals Fe's Mössbauer splittings were mostly 1.6 to 3 times too large."}, "notes": ["The gradients are for atoms at rest. Vzz is the tensor's principal value of largest size. A coupling is the size of eQVzz/h, for the isotope's tabulated quadrupole moment Q (Stone, IAEA, INDC(NDS)-0833, 2021). A site's number counts its element's sites in the structure's order.", "Spin–orbit coupling is left out, which can move the gradients at and beside Ta. In our tests it moved some heavy elements' by next to nothing, and Bi's in Bi₂Se₃ by over half.", "The gradients are those of the magnetic state, whose order, uneven filling of the orbitals or slight distortion can give a site a gradient or an asymmetry that the structure's symmetry forbids. Where it makes a site's atoms differ, the largest is given. An NQR line leaves out the hyperfine field of that order, which would split it.", "The remaining notes are on the crystal's structure and ground state.", "r²SCAN puts the magnetic metals Cr, Fe and Co too low in energy beside many of their compounds, so one that has been made can seem unstable, most of all where that element is among its competing phases.", "r²SCAN can give a metal moments that are too large, or that the real one lacks, and can choose the wrong order."], "caution": "Some of these results are doubtful; see the notes after them.", "values": {"sites": {"Ta1": {"Vzz_1e21_V_per_m2": -1.65, "asymmetry": 0.05, "isotope": "181Ta", "quadrupole_coupling_size_MHz": 127, "highest_NQR_line_MHz": 27.1}, "Ta2": {"Vzz_1e21_V_per_m2": -1.13, "asymmetry": 0.23, "isotope": "181Ta", "quadrupole_coupling_size_MHz": 86.8, "highest_NQR_line_MHz": 18.5}, "Cr1": {"Vzz_1e21_V_per_m2": 0.62, "asymmetry": 0.26, "isotope": "53Cr", "quadrupole_coupling_size_MHz": 2.26, "highest_NQR_line_MHz": 1.14}, "Cr2": {"Vzz_1e21_V_per_m2": -0.06, "asymmetry": 0.44, "isotope": "53Cr", "quadrupole_coupling_size_MHz": 0.236, "highest_NQR_line_MHz": 0.122}, "Cr3": {"Vzz_1e21_V_per_m2": -0.29, "asymmetry": 0.49, "isotope": "53Cr", "quadrupole_coupling_size_MHz": 1.05, "highest_NQR_line_MHz": 0.547}, "Mn": {"Vzz_1e21_V_per_m2": 0.05, "asymmetry": 0.24, "Vzz_axis": "along c", "isotope": "55Mn", "quadrupole_coupling_size_MHz": 0.373, "highest_NQR_line_MHz": 0.11}}}, "structure": {"cell": {"a": 4.37, "b": 6.176, "c": 13.101}, "sites": [["Ta", "4g", 0, 0.2524, 0], ["Ta", "8l", 0, 0.2489, 0.3342], ["Cr", "2b", 0, 0.5, 0.5], ["Cr", "4i", 0, 0, 0.1659], ["Cr", "4j", 0.5, 0, 0.3323], ["Mn", "2c", 0.5, 0.5, 0]], "relaxed_in": "r²SCAN", "starting_structure": "a calculated one from the Alexandria database"}, "ground_state": {"method": "r²SCAN", "program": "dft", "energy_above_hull_meV_per_atom": 74, "magnetic_order": "ferromagnetic"}, "notes_on_the_results": {"notes": ["At Mn, a coarser mesh of k-points changes the gradient by 45%.", "By Löwdin's projections, Mn's d orbitals hold 5.96 electrons, and dxy + dx²−y² − (dxz + dyz)/2 − dz² is −0.01, with z along the axis of Vzz. These counts move charge from anions to cations, so they compare only between sites with like neighbours, and to about 0.03 electron. A positive imbalance makes Vzz more positive, but uneven p orbitals, which aren't counted, often outweigh it.", "At Ta1, Ta2, Cr1, Cr2 and Cr3, a coarser mesh of k-points may change the gradient by up to a quarter, or by 0.04 × 10²¹ V/m² where it is small."]}, "run_times": {"this_property": ["r²SCAN single point with electric field gradients, 2 runs (12 atoms, spin-polarised): 49 s (480 k-points) and 93 s (1,125 k-points) on 16 vCPUs.", "r²SCAN single point (12 atoms, 480 k-points, spin-polarised): 60 s on 16 vCPUs (AMD EPYC).", "Together these used 54 vCPU-minutes."]}}